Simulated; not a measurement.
{"formula": "K3BeZr6Cl15", "space_group": "C2/c", "property": "relaxed structure and formation energy", "method": {"name": "r²SCAN+rVV10", "program": "dft"}, "notes": ["A learned potential took the relaxation's first steps, and DFT finished it. No distortion of lower symmetry was looked for, except any that an order of spins or orbitals brings, so the crystal may be unstable against one.", "The hull is built from a list of measured and predicted phases of these elements, in the same method. Most of those were relaxed by a learned potential and then loosely by DFT, which in a few left the potential's cell as it was.", "In our tests the cohesive energies of 22 transition metals missed by 0.4 eV per atom on average, and a compound carries its elements' errors in proportion.", "A label such as K1 counts that element's sites, in the structure's order.", "Our list of phases has no other structure of this formula, so none was compared.", "The gap of a halide in r²SCAN+rVV10 is typically 25 to 35% too narrow, by our tests."], "values": {"formation_energy_eV_per_atom": -2.06, "energy_above_hull_meV_per_atom": 0, "cohesive_energy_eV_per_atom": 4.55, "band_gap_eV": 1.1, "gap_is_direct": false, "least_direct_gap_eV": 1.13, "density_g_per_cm3": 3.11, "volume_Å3_per_atom": 25.77, "magnetic_order": "none", "dimensions_of_bonding": 3, "is_polar": false, "nearest_neighbours_Å": {"Be–Zr": 2.3, "Zr–Cl": 2.56, "K–Cl": 3.11}, "neighbours": {"K1": "10 Cl at 3.25 to 3.66 Å", "K2": "8 Cl at 3.11 to 3.52 Å [2 more Cl at 4.08 Å]", "Be": "6 Zr (2 at 2.30, 2 at 2.34 and 2 at 2.35 Å) [octahedron]", "Zr1, Zr2 and Zr3": "1 Be at 2.30 to 2.35 Å, 5 Cl at 2.56 to 2.71 Å and 4 Zr at 3.28 to 3.32 Å", "Cl1": "2 Zr at 2.65 Å (180° apart) and 4 K (2 at 3.41 and 2 at 3.55 Å)", "Cl2, Cl3, Cl6 and Cl7": "2 Zr at 2.56 to 2.61 Å (78 to 79° apart) and 2 K at 3.22 to 3.66 Å", "Cl4": "2 Zr at 2.67 and 2.71 Å (125° apart) and 1 K at 3.11 Å", "Cl5 and Cl8": "2 Zr at 2.56 to 2.58 Å (80° apart) and 1 K at 3.20 to 3.48 Å"}, "lowest_mixture_of_other_formulas": [{"formula": "K8BeZr6Cl20", "space_group": "Fm-3m", "share_of_atoms": 0.525, "formation_energy_eV_per_atom": -2.146, "structure_is_by_analogy": true}, {"formula": "BeZr6Cl12", "space_group": "R-3", "share_of_atoms": 0.475, "formation_energy_eV_per_atom": -1.955, "structure_is_from": "our own calculations"}], "energy_above_that_mixture_meV_per_atom": -5}, "measured": ["Measured at an unlisted temperature: a = 16.372 Å, b = 11.396 Å, c = 14.071 Å and β = 92.74° (Ziebarth and Corbett, Journal of the American Chemical Society 110, 1132, 1988; COD 4124475). The relaxed volume is 1.7% smaller. In the measured cell, the relaxed fractional coordinates put every atom within 0.08 Å of its measured place.", "Measured: volume 26.22 Å³/atom (diffraction)."], "structure": {"cell": {"a": 16.26, "b": 11.357, "c": 13.969, "beta": 92.52}, "sites": [["K", "4e", 0, 0.0573, 0.25], ["K", "8f", 0.1142, 0.2415, 0.5636], ["Be", "4c", 0.25, 0.25, 0], ["Zr", "8f", 0.1335, 0.1343, 0.9996], ["Zr", "8f", 0.1867, 0.3883, 0.0973], ["Zr", "8f", 0.197, 0.3485, 0.8631], ["Cl", "4a", 0, 0, 0], ["Cl", "8f", 0.048, 0.2729, 0.104], ["Cl", "8f", 0.0642, 0.2203, 0.8471], ["Cl", "8f", 0.12, 0.4495, 0.7083], ["Cl", "8f", 0.1225, 0.4905, 0.4565], ["Cl", "8f", 0.1744, 0.0161, 0.1501], ["Cl", "8f", 0.1899, 0.036, 0.4002], ["Cl", "8f", 0.2327, 0.2856, 0.2557]], "relaxed_in": "r²SCAN+rVV10", "before_relaxation": {"source": "a measured one from the Crystallography Open Database", "space_group": "C2/c", "cell": {"a": 16.372, "b": 11.396, "c": 14.071, "beta": 92.74}, "sites": [["K", "4e", 0, 0.0615, 0.25], ["K", "8f", 0.114, 0.2448, 0.5674], ["Be", "4c", 0.25, 0.25, 0], ["Zr", "8f", 0.1337, 0.1351, 0.9989], ["Zr", "8f", 0.1879, 0.3868, 0.0979], ["Zr", "8f", 0.1972, 0.35, 0.8649], ["Cl", "4a", 0, 0, 0], ["Cl", "8f", 0.0501, 0.273, 0.1027], ["Cl", "8f", 0.0651, 0.2234, 0.8478], ["Cl", "8f", 0.1232, 0.4534, 0.7109], ["Cl", "8f", 0.124, 0.4909, 0.4591], ["Cl", "8f", 0.1752, 0.0157, 0.147], ["Cl", "8f", 0.1889, 0.0324, 0.3983], ["Cl", "8f", 0.234, 0.2835, 0.2537]]}}, "notes_on_the_results": {"notes": ["Through its 5 Cl, each Zr shares corners with 5 Zr (Zr–Cl–Zr 78 to 180°). That count leaves out K and Be.", "The formation energy is relative to bcc K, hcp Be, ω-Zr (lower in r²SCAN+rVV10 than its usual form) and Cl₂ molecules.", "The relaxed crystal is itself among the listed phases, one from the Materials Project, and the Materials Project or the COD lists a sample in its space group.", "No lower state came from starting with parallel or opposed spins.", "The band gap is indirect, from Γ to the zone-boundary point k = (1, 0, 0). The least direct gap lies at the zone-boundary point k = (1, 0, 0). Here k is in the reciprocal axes of the conventional cell."], "on_the_method": {"known_error": "On compounds with a large volume per atom in our tests, it missed measured formation enthalpies by 0.06 eV per atom and volumes by 1.7% on average. Its competing phases and elements may have used any of our builds. Put on one zero, their energies agreed within 0.13 meV per atom in nine of ten, but about one magnetic run in fifty ended in another state."}}, "run_times": {"relaxation_and_ground_state": ["The learned potential PET-MAD, first guess at the structure, which DFT may not use (50 atoms): 12 s on 4 vCPUs (AMD EPYC).", "r²SCAN+rVV10 single point, 4 runs (50 atoms): from 7 s (9 k-points, light settings) to 30 s (9 k-points, spin-polarised, light settings) on 16 vCPUs (AMD EPYC), summing to 86 s.", "r²SCAN+rVV10 relaxation (50 atoms, 9 k-points, 5 steps): 22 s on 16 vCPUs (AMD EPYC).", "r²SCAN+rVV10 single point with band energies, 2 runs (50 atoms, 8 k-points): 25 s (bands at 21 k-points) and 42 s (bands at 46 k-points) on 16 vCPUs (AMD EPYC).", "Together these used 47 vCPU-minutes."]}}